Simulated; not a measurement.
{"formula": "LaAlGe", "space_group": "I4_1md", "property": "electric field gradients and quadrupole couplings", "method": {"name": "r²SCAN", "program": "dft", "known_error": "In our tests on 74 crystals, 83 quadrupole couplings of various elements lay typically 10% from the measured ones, and within 25% four times in five, though small ones can be far off."}, "notes": ["The gradients are for atoms at rest. Vzz is the tensor's principal value of largest size. A coupling is the size of eQVzz/h, for the isotope's tabulated quadrupole moment Q (Stone, IAEA, INDC(NDS)-0833, 2021)."], "caution": "Some of these results are doubtful; see the notes after them.", "values": {"sites": {"La": {"Vzz_1e21_V_per_m2": 1.81, "asymmetry": 0.8, "isotope": "139La", "quadrupole_coupling_size_MHz": 9.02, "highest_NQR_line_MHz": 1.8}, "Al": {"Vzz_1e21_V_per_m2": -0.87, "asymmetry": 0.43, "Vzz_axis": "at right angles to c", "isotope": "27Al", "quadrupole_coupling_size_MHz": 3.09, "highest_NQR_line_MHz": 0.895}, "Ge": {"Vzz_1e21_V_per_m2": -4.11, "asymmetry": 0.68, "isotope": "73Ge", "quadrupole_coupling_size_MHz": 19.5, "highest_NQR_line_MHz": 3.12}}}, "structure": {"cell": {"a": 4.377, "c": 14.759}, "sites": [["La", "4a", 0, 0, 0], ["Al", "4a", 0, 0, 0.4167], ["Ge", "4a", 0, 0, 0.5837]], "relaxed_in": "r²SCAN", "starting_structure": "a measured one from the Crystallography Open Database"}, "ground_state": {"method": "r²SCAN", "program": "dft", "energy_above_hull_meV_per_atom": 0, "magnetic_order": "none"}, "notes_on_the_results": {"notes": ["By Löwdin's projections, Al's p orbital along the axis of Vzz holds 0.85 electrons, and the two across it 0.66 each on average. These counts move charge from anions to cations, so they compare only between sites with like neighbours, and to about 0.03 electron. So small an imbalance says little about the gradient.", "At La and Ge, a coarser mesh of k-points may change the gradient by up to a quarter, or by 0.04 × 10²¹ V/m² where it is small.", "Where the asymmetry is near 1, Vzz's sign and axis say little."]}, "run_times": {"this_property": ["r²SCAN single point with electric field gradients (6 atoms, 3,087 k-points): 11 s on 16 vCPUs (AMD EPYC).", "r²SCAN single point with electric field gradients (6 atoms, 1,728 k-points): 19 s on 4 vCPUs (AMD EPYC).", "r²SCAN single point (6 atoms, 800 k-points): 11 s on 4 vCPUs (AMD EPYC).", "Together these used 4.9 vCPU-minutes."]}}